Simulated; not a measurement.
{"material": "amorphous SiO₂/largely crystalline HfO₂ with an oxide layer of 75% Sn and 25% Na", "family": "dipole layers between amorphous silica and largely crystalline hafnia", "design": {"dopant": "Na", "codopant": "Sn", "share": 75}, "added_cations_1e14_per_cm2": {"Na": 1.81, "Sn": 5.44}, "method": "Learned potentials made this structure. NEP89 quenched the two films, and PET-MAD relaxed them, and then, with every mass set to 25 u, melted the middle of the stack at 5000 K, held it at 3200 K for 4.5 ps, cooled it to 1400 K in 9 ps and then to 100 K, and relaxed it. r²SCAN at 500 eV (PAW, Γ point, dipole correction) then relaxed it for up to 12 steps, towards 0.12 eV/Å. Atoms tagged 0 stayed where the potentials put them, and those tagged 2 moved as one body. The undoped stacks' and crystalline oxides' values were calculated beforehand in the DFT code, with the same PAW files. A threshold shift is the vacuum step of a blank, which is the same stack with a layer of HfO₂, less this stack's.", "check_against_measurements": "This method missed its check: for six elements, differences between mean shifts were 0.32 V off, where 0.25 was allowed and predicting no change gives 0.44. That supports a large change's direction, and not its size. The other quantities are unchecked. No measured shift was compared for Na. No measured shift was compared for Sn.", "limits": "There is no silicon channel, gate metal or fixed charge, and the layer was put at the interface by hand. The potentials have no explicit long-range electrostatics. PET-MAD's energies favour large dipoles more than r²SCAN's do, so it probably exaggerates differences between layers. The slab's free faces can set its gap. The melt's height is fixed by an assumed volume for each oxide, which the added thickness mostly repeats.", "note": "This is one small glass. Its step scatters from glass to glass by 0.6 to 1.2 V, depending on the layer, so only the mean of many is a prediction. A state's shares are as the DFT code divides it among the atoms, and another division would give other shares.", "zero_of_the_shifts": "The blank only adds HfO₂ to HfO₂, which should shift nothing, yet its vacuum step lies 0.26 ± 0.05 V from that of the stack with no layer, for an unknown cause. So the zero of these shifts is unsure by about that much, and those from the blank were mostly more negative than the measured ones.", "threshold_shift_of_all_cells_V": {"mean": -0.454, "standard_error": 0.077, "cells": 123, "mean_from_the_stack_with_no_layer": -0.196}, "left_out_of_the_mean_because": "the gap was under 0.2 eV", "r2SCAN": {"vacuum_step_hafnia_less_silica_eV": -0.668, "slab_gap_eV": 0.027, "highest_filled_state_shares": {"Si": 0.0, "O": 0.96, "Hf": 0.04, "Sn": 0.0, "Na": 0.0}, "lowest_empty_state_shares": {"Si": 0.03, "O": 0.55, "Hf": 0.01, "Sn": 0.41, "Na": 0.0}, "threshold_shift_V": -0.933, "largest_force_left_eV_per_angstrom": 0.791, "dopants": {"Na": {"effective_coordination_number": 4.9, "oxygen_bond_angstrom": 2.466, "share_of_its_oxygens_on_Si": 0.2, "share_of_its_oxygens_on_Hf": 0.9}, "Sn": {"effective_coordination_number": 4.61, "oxygen_bond_angstrom": 2.022, "share_of_its_oxygens_on_Si": 0.57, "share_of_its_oxygens_on_Hf": 0.39}}, "Si_O_Si_bridges": 39, "oxygens_on_one_Si": 18, "O_O_bonds": 0}, "structure_from_the_learned_potentials": {"cell_angstrom": [10.5, 10.5, 29.0], "elements": "Si Si Si Si O Si O O O O O O O O Si O Si O O O O Si Si O Si O Si Si O Si O Si O O Si O O Si Si O Si O O O Si O Si O O O O O O O O Si O O O Si O O O O O O Si O O O Si O O O O Hf Hf Hf O O Hf O Hf O Hf O O Hf O O Hf Hf O O Hf Hf O O Hf Hf O O O O Hf O O Hf O Hf O O Hf O O O O O O O Hf O O O O Hf Hf O O O O O Hf Hf O O O O O O O O Hf Hf O Sn O Sn O O O Na Na O O Sn Sn O Sn O Sn O O O O", "tags": "101101010100101010011001100100000010100100011100110111110010110101011110122222222111122111122121111111221112212121212212111211212211122212122222111111111111111111111", "positions_angstrom": [[6.147, 8.19, 12.398], [0.029, 0.477, 6.241], [6.978, 2.753, 10.921], [1.858, 0.578, 9.882], [0.359, 4.674, 5.602], [10.196, 3.16, 14.419], [9.82, 3.483, 7.624], [9.324, 10.087, 12.192], [0.684, 6.24, 7.812], [6.763, 7.677, 13.722], [0.181, 1.954, 5.59], [3.672, 9.9, 7.893], [0.225, 7.046, 10.328], [10.15, 7.222, 5.613], [4.526, 3.866, 9.546], [7.643, 7.976, 5.691], [10.437, 5.855, 9.229], [6.54, 6.491, 7.489], [8.519, 3.264, 5.321], [7.379, 1.258, 11.355], [2.416, 6.46, 11.856], [5.299, 6.483, 8.501], [2.772, 0.63, 7.292], [4.892, 2.788, 14.199], [8.088, 10.336, 11.249], [7.267, 3.893, 7.543], [9.726, 9.904, 8.762], [5.588, 4.01, 13.337], [4.418, 3.445, 7.992], [9.18, 8.419, 6.117], [9.658, 9.838, 5.442], [4.358, 3.107, 6.422], [4.987, 6.878, 5.41], [2.139, 1.494, 8.52], [0.28, 8.052, 15.27], [1.559, 10.446, 6.45], [4.783, 7.617, 11.845], [0.732, 6.16, 6.182], [6.57, 6.749, 5.9], [5.055, 8.038, 9.117], [3.713, 6.039, 6.073], [9.44, 8.628, 7.736], [3.912, 6.239, 7.677], [5.527, 2.777, 10.221], [3.702, 8.985, 9.258], [4.693, 5.02, 12.389], [8.556, 4.02, 8.498], [9.779, 0.637, 7.686], [6.854, 9.268, 11.528], [10.248, 6.879, 14.362], [2.232, 6.563, 5.68], [1.251, 1.46, 11.116], [5.348, 5.319, 9.611], [1.352, 8.864, 12.018], [8.145, 3.274, 9.899], [1.602, 7.658, 10.997], [7.074, 5.351, 5.25], [8.817, 5.601, 8.821], [2.754, 3.365, 12.815], [9.993, 3.36, 6.013], [0.386, 4.494, 9.988], [3.246, 10.262, 10.267], [3.708, 4.437, 5.725], [0.67, 9.978, 9.508], [3.584, 1.677, 6.333], [1.865, 7.996, 15.566], [7.146, 3.866, 5.919], [3.064, 3.902, 10.142], [2.553, 7.927, 9.692], [8.467, 10.03, 9.714], [3.867, 6.401, 12.61], [5.812, 2.971, 5.688], [2.867, 1.854, 16.47], [0.752, 6.701, 23.697], [7.756, 6.7, 23.69], [4.255, 0.082, 22.219], [6.004, 2.746, 23.32], [7.755, 0.084, 22.221], [6.004, 4.217, 21.927], [9.507, 6.745, 21.734], [9.504, 2.746, 23.326], [7.454, 10.457, 15.736], [5.504, 5.945, 18.493], [7.816, 1.899, 18.102], [3.405, 7.98, 16.792], [6.006, 6.744, 21.734], [9.505, 4.217, 21.936], [8.158, 3.965, 18.372], [3.979, 6.772, 14.154], [9.722, 2.468, 16.109], [9.415, 1.208, 19.421], [7.755, 5.332, 22.217], [7.751, 3.894, 23.747], [6.271, 4.929, 14.479], [0.755, 5.334, 22.222], [0.787, 5.926, 18.544], [2.599, 9.735, 17.766], [10.34, 0.391, 17.531], [2.756, 3.719, 19.724], [3.596, 0.863, 18.417], [1.991, 4.366, 17.869], [4.451, 2.667, 19.276], [2.501, 1.497, 21.737], [2.504, 9.47, 21.936], [1.032, 2.668, 17.194], [1.967, 1.994, 18.937], [4.299, 0.119, 20.103], [0.753, 0.084, 22.223], [6.006, 1.494, 21.737], [5.737, 6.644, 15.234], [2.501, 6.748, 21.739], [10.075, 2.974, 18.755], [4.255, 5.332, 22.218], [6.808, 3.539, 12.338], [4.256, 6.699, 23.692], [10.12, 8.137, 16.788], [9.504, 9.468, 21.931], [4.255, 3.892, 23.745], [6.366, 4.326, 17.564], [6.005, 9.466, 21.93], [6.308, 1.729, 19.6], [7.717, 0.391, 20.178], [7.513, 3.298, 20.11], [0.754, 1.451, 23.697], [1.213, 3.349, 15.159], [8.529, 7.273, 18.115], [2.504, 2.746, 23.323], [0.042, 3.838, 12.804], [7.753, 9.142, 23.747], [0.751, 9.144, 23.748], [4.38, 6.16, 16.748], [4.146, 5.282, 19.881], [0.719, 9.146, 18.386], [2.503, 7.996, 23.324], [4.255, 9.141, 23.746], [0.755, 3.894, 23.75], [7.441, 5.991, 19.255], [7.755, 1.451, 23.696], [7.965, 9.148, 18.318], [4.254, 1.45, 23.692], [2.505, 4.218, 21.934], [9.504, 1.497, 21.74], [6.005, 7.994, 23.32], [9.504, 7.995, 23.32], [5.001, 8.763, 15.822], [2.907, 2.302, 14.441], [9.548, 5.43, 17.683], [0.628, 0.028, 12.902], [9.018, 4.26, 14.645], [0.434, 10.364, 19.958], [7.062, 7.161, 16.685], [3.655, 8.2, 20.147], [6.218, 2.337, 16.145], [10.41, 9.583, 14.696], [10.227, 7.58, 19.261], [6.375, 9.379, 17.17], [1.51, 3.601, 11.364], [2.112, 7.412, 18.351], [9.304, 0.52, 15.728], [9.985, 1.534, 13.929], [9.173, 5.604, 13.13], [5.519, 0.644, 17.767], [5.096, 8.018, 18.389], [2.282, 0.536, 13.826], [1.051, 4.965, 20.178]]}, "structure_after_r2SCAN": {"cell_angstrom": [10.5, 10.5, 29.0], "elements": "Si Si Si Si O Si O O O O O O O O Si O Si O O O O Si Si O Si O Si Si O Si O Si O O Si O O Si Si O Si O O O Si O Si O O O O O O O O Si O O O Si O O O O O O Si O O O Si O O O O Hf Hf Hf O O Hf O Hf O Hf O O Hf O O Hf Hf O O Hf Hf O O Hf Hf O O O O Hf O O Hf O Hf O O Hf O O O O O O O Hf O O O O Hf Hf O O O O O Hf Hf O O O O O O O O Hf Hf O Sn O Sn O O O Na Na O O Sn Sn O Sn O Sn O O O O", "tags": "101101010100101010011001100100000010100100011100110111110010110101011110122222222111122111122121111111221112212121212212111211212211122212122222111111111111111111111", "positions_angstrom": [[6.433, 7.932, 12.352], [0.029, 0.477, 6.241], [6.997, 2.723, 10.841], [1.854, 0.56, 9.856], [0.359, 4.674, 5.602], [10.342, 3.212, 14.486], [9.82, 3.483, 7.624], [9.376, 10.238, 12.141], [0.684, 6.24, 7.812], [7.271, 6.969, 13.26], [0.181, 1.954, 5.59], [3.672, 9.9, 7.893], [0.287, 6.918, 10.427], [10.15, 7.222, 5.613], [4.556, 3.896, 9.521], [7.643, 7.976, 5.691], [10.454, 5.826, 9.213], [6.54, 6.491, 7.489], [8.519, 3.264, 5.321], [7.291, 1.225, 11.334], [2.538, 6.537, 11.982], [5.299, 6.483, 8.501], [2.772, 0.63, 7.292], [5.03, 2.534, 13.788], [8.102, 10.359, 11.245], [7.267, 3.893, 7.543], [9.726, 9.904, 8.762], [5.715, 3.897, 13.213], [4.418, 3.445, 7.992], [9.18, 8.419, 6.117], [9.658, 9.838, 5.442], [4.358, 3.107, 6.422], [4.987, 6.878, 5.41], [2.139, 1.494, 8.52], [0.538, 8.18, 14.989], [1.559, 10.446, 6.45], [4.964, 7.564, 11.984], [0.732, 6.16, 6.182], [6.57, 6.749, 5.9], [5.051, 8.033, 9.145], [3.713, 6.039, 6.073], [9.44, 8.628, 7.736], [3.912, 6.239, 7.677], [5.511, 2.783, 10.224], [3.697, 8.982, 9.26], [4.767, 5.006, 12.47], [8.556, 4.02, 8.498], [9.779, 0.637, 7.686], [6.998, 9.216, 11.689], [10.45, 7.075, 13.961], [2.232, 6.563, 5.68], [1.245, 1.495, 11.057], [5.405, 5.321, 9.604], [1.318, 8.878, 11.985], [8.186, 3.193, 9.848], [1.662, 7.638, 11.055], [7.074, 5.351, 5.25], [8.817, 5.601, 8.821], [2.739, 3.411, 12.721], [9.993, 3.36, 6.013], [0.364, 4.416, 9.897], [3.232, 10.254, 10.266], [3.708, 4.437, 5.725], [0.666, 9.966, 9.506], [3.584, 1.677, 6.333], [2.134, 8.095, 15.096], [7.146, 3.866, 5.919], [3.095, 4.04, 10.102], [2.568, 7.904, 9.721], [8.456, 10.017, 9.713], [3.98, 6.402, 12.729], [5.812, 2.971, 5.688], [3.232, 1.778, 16.201], [1.253, 6.526, 23.399], [8.256, 6.526, 23.392], [4.756, -0.093, 21.921], [6.505, 2.572, 23.022], [8.255, -0.091, 21.923], [6.505, 4.042, 21.629], [10.007, 6.571, 21.436], [10.004, 2.571, 23.028], [7.702, 10.327, 15.425], [6.024, 5.778, 18.329], [8.36, 1.599, 17.75], [3.764, 7.754, 16.205], [6.506, 6.57, 21.436], [10.006, 4.043, 21.637], [8.699, 3.726, 17.958], [4.186, 6.726, 14.294], [9.887, 2.653, 16.11], [9.902, 1.08, 19.281], [8.256, 5.157, 21.918], [8.251, 3.719, 23.449], [6.408, 4.547, 14.504], [1.256, 5.159, 21.924], [1.294, 5.781, 18.262], [3.132, 9.553, 17.341], [10.866, 0.395, 17.216], [3.242, 3.547, 19.489], [4.02, 0.672, 18.193], [2.473, 4.192, 17.637], [4.922, 2.469, 19.04], [3.002, 1.323, 21.439], [3.004, 9.295, 21.638], [1.438, 2.539, 17.037], [2.435, 1.831, 18.701], [4.733, -0.131, 19.802], [1.253, -0.091, 21.924], [6.507, 1.319, 21.438], [6.22, 6.372, 15.178], [3.001, 6.573, 21.44], [10.578, 2.842, 18.612], [4.755, 5.158, 21.92], [6.977, 3.65, 12.182], [4.757, 6.524, 23.394], [10.528, 8.014, 16.525], [10.004, 9.294, 21.632], [4.756, 3.717, 23.447], [6.809, 4.121, 17.378], [6.506, 9.291, 21.632], [6.798, 1.56, 19.305], [8.193, 0.189, 19.874], [8.109, 3.034, 19.724], [1.254, 1.277, 23.399], [1.42, 3.331, 15.035], [9.016, 7.122, 17.928], [3.005, 2.571, 23.024], [0.132, 4.035, 12.723], [8.254, 8.968, 23.449], [1.252, 8.969, 23.45], [4.869, 5.98, 16.595], [4.638, 5.111, 19.636], [1.224, 9.031, 18.004], [3.004, 7.822, 23.026], [4.756, 8.966, 23.448], [1.255, 3.719, 23.452], [7.96, 5.808, 19.042], [8.255, 1.276, 23.398], [8.464, 9.016, 17.894], [4.754, 1.275, 23.393], [3.005, 4.044, 21.635], [10.004, 1.322, 21.442], [6.505, 7.82, 23.022], [10.004, 7.82, 23.022], [5.588, 8.47, 15.49], [3.075, 2.216, 14.23], [10.055, 5.295, 17.426], [0.667, 0.099, 12.834], [9.193, 4.4, 14.68], [0.93, 10.199, 19.618], [7.686, 6.77, 16.402], [4.118, 8.047, 19.778], [6.202, 2.424, 15.918], [10.53, 9.697, 14.595], [10.781, 7.473, 18.946], [6.76, 9.273, 16.95], [1.552, 3.594, 11.229], [2.591, 7.238, 17.815], [9.414, 0.634, 15.8], [10.089, 1.663, 13.916], [9.416, 5.649, 13.175], [5.937, 0.546, 17.488], [5.702, 7.862, 18.097], [2.414, 0.509, 13.581], [1.563, 4.851, 19.901]]}, "run_times": ["melt and quench of 2 cells with the learned potential PET-MAD, 64 runs (165 atoms): 2,116 to 9,102 s each on 4 vCPUs (AMD EPYC, Intel Xeon).", "r²SCAN relaxation, 128 runs (165 atoms): 138 to 1,027 s each on 16 vCPUs (AMD EPYC, Intel Xeon).", "HSE06 single point, 4 runs (165 atoms): 750 to 912 s each on 16 vCPUs (Intel Xeon)."]}